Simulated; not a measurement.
{"formula": "Zr2O", "space_group": "P312", "property": "relaxed structure and formation energy", "method": {"name": "r²SCAN", "program": "dft", "known_error": "On oxides and halides in our tests, it missed measured formation enthalpies by 0.07 eV per atom and volumes by 1% on average. Its competing phases and elements may have used one too. Put on one zero, their energies agreed within 0.13 meV per atom in nine of ten, but about one magnetic run in fifty ended in another state."}, "notes": ["A learned potential took the relaxation's first steps, and DFT finished it. No distortion of lower symmetry was looked for, except any that an order of spins or orbitals brings, so the crystal may be unstable against one.", "The hull is built from a list of measured and predicted phases of these elements, in the same method. Most of those were relaxed by a learned potential and then loosely by DFT, which in a few left the potential's cell as it was.", "In our tests the cohesive energies of 22 transition metals missed by 0.4 eV per atom on average, and a compound carries its elements' errors in proportion.", "The states at the Fermi level are averaged over about 0.1 eV.", "A label such as Zr1 counts that element's sites, in the structure's order.", "The formation energy is relative to ω-Zr (lower in r²SCAN than its usual form) and O₂ molecules.", "The relaxed crystal is itself among the listed phases, one from the Materials Project."], "caution": "Some of these results are doubtful; see the notes after them.", "structure": {"cell": {"a": 5.654, "c": 10.418}, "sites": [["Zr", "6l", 0.0098, 0.3342, 0.8712], ["Zr", "6l", 0.3337, 0.0001, 0.3741], ["O", "1a", 0, 0, 0], ["O", "1b", 0, 0, 0.5], ["O", "1c", "1/3", "2/3", 0], ["O", "1f", "2/3", "1/3", 0.5], ["O", "2h", "1/3", "2/3", 0.2575]], "relaxed_in": "r²SCAN", "before_relaxation": {"source": "a calculated one from the Materials Project", "space_group": "P312", "cell": {"a": 5.65, "c": 10.433}, "sites": [["Zr", "6l", 0.0095, 0.3342, 0.8711], ["Zr", "6l", 0.3337, 0.0001, 0.3741], ["O", "1a", 0, 0, 0], ["O", "1b", 0, 0, 0.5], ["O", "1c", "1/3", "2/3", 0], ["O", "1f", "2/3", "1/3", 0.5], ["O", "2h", "1/3", "2/3", 0.2575]]}}, "values": {"formation_energy_eV_per_atom": -1.957, "energy_above_hull_meV_per_atom": 28, "cohesive_energy_eV_per_atom": 6.7, "band_gap_eV": 0.0, "states_at_fermi_level_per_eV_per_atom": 0.39, "unenhanced_sommerfeld_coefficient_mJ_per_K2_per_mol_of_atoms": 0.92, "density_g_per_cm3": 6.86, "volume_Å3_per_atom": 16.02, "magnetic_order": "none", "dimensions_of_bonding": 3, "is_polar": false, "nearest_neighbours_Å": {"Zr–O": 2.24}, "neighbours": {"Zr1 and Zr2": "3 O at 2.24 to 2.30 Å and 12 Zr at 3.14 to 3.36 Å", "O1, O2, O3 and O4": "6 Zr at 2.29 to 2.30 Å [OZr₆ octahedron]", "O5": "6 Zr (3 at 2.24 and 3 at 2.29 Å) [OZr₆ octahedron]"}, "lowest_mixture_of_other_formulas": [{"formula": "Zr3O", "space_group": "R-3c", "share_of_atoms": 0.667, "formation_energy_eV_per_atom": -1.52, "structure_is_from": "the Materials Project"}, {"formula": "ZrO", "space_group": "P-62m", "share_of_atoms": 0.333, "formation_energy_eV_per_atom": -2.905, "structure_is_by_analogy": true}], "energy_above_that_mixture_meV_per_atom": 25}, "notes_on_the_results": {"notes": ["Through its 3 O, Zr1 shares edges with 3 Zr, and corners with 9 Zr (Zr–O–Zr 88 to 178°). Through its 3 O, Zr2 shares an edge with 1 Zr, and corners with 13 Zr (Zr–O–Zr 88 to 180°).", "The crystal lies 28 meV per atom above another structure of this formula, one from OQMD in space group P-31m. That structure has a formation energy of −1.985 eV per atom and 15.9 Å³ per atom, and is listed with 9 atoms in its primitive cell. On its own mesh of k-points, that structure's gap is zero in r²SCAN.", "No lower state came from starting with parallel spins."]}, "run_times": {"relaxation_and_ground_state": ["r²SCAN single point, 3 runs (18 atoms): from 6 s (48 k-points, spin-polarised) to 16 s (405 k-points) on 16 vCPUs (AMD EPYC), summing to 34 s.", "r²SCAN single point, 2 runs (18 atoms, 150 k-points, light settings): 13 s and 23 s (spin-polarised) on 4 vCPUs.", "r²SCAN relaxation (18 atoms, 196 k-points, 5 steps): 18 s on 16 vCPUs (AMD EPYC).", "r²SCAN single point with band energies (18 atoms, 196 k-points, bands at 123 k-points): 58 s on 4 vCPUs (AMD EPYC 9R45).", "Together these used 20 vCPU-minutes."]}}